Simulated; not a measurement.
{"formula": "NaCa2Si3O8(OH)", "space_group": "P-1", "property": "electric field gradients and quadrupole couplings", "method": {"name": "r²SCAN", "program": "dft", "known_error": "In our tests on 74 crystals, 83 quadrupole couplings of various elements lay typically 10% from the measured ones, and within 25% four times in five, though small ones can be far off."}, "notes": ["The gradients are for atoms at rest. Vzz is the tensor's principal value of largest size. A coupling is the size of eQVzz/h, for the isotope's tabulated quadrupole moment Q (Stone, IAEA, INDC(NDS)-0833, 2021). A site's number counts its element's sites in the structure's order.", "Our tests had no ²H. Where water or a CH₃, NH₃ or NH₄ group turns, a measured coupling is an average, and can be far smaller.", "The remaining notes are on the crystal's structure and ground state.", "The gap in r²SCAN is typically 20 to 30% too narrow, by our tests."], "caution": "Some of these results are doubtful; see the notes after them.", "values": {"sites": {"Na": {"Vzz_1e21_V_per_m2": -0.93, "asymmetry": 0.37, "Vzz_axis": "at 12° to its shortest bond (to O)", "isotope": "23Na", "quadrupole_coupling_size_MHz": 2.33, "highest_NQR_line_MHz": 1.19}, "Ca1": {"Vzz_1e21_V_per_m2": 1.56, "asymmetry": 0.52, "isotope": "43Ca", "quadrupole_coupling_size_MHz": 1.54, "highest_NQR_line_MHz": 0.32}, "Ca2": {"Vzz_1e21_V_per_m2": 1.44, "asymmetry": 0.7, "isotope": "43Ca", "quadrupole_coupling_size_MHz": 1.42, "highest_NQR_line_MHz": 0.288}, "H": {"Vzz_1e21_V_per_m2": 1.56, "asymmetry": 0.16, "isotope": "2H", "quadrupole_coupling_size_MHz": 0.108, "highest_NQR_line_MHz": 0.085}, "Si1": {"Vzz_1e21_V_per_m2": -3.45, "asymmetry": 0.62}, "Si2": {"Vzz_1e21_V_per_m2": -2.38, "asymmetry": 0.27}, "Si3": {"Vzz_1e21_V_per_m2": -3.95, "asymmetry": 0.84}, "O1": {"Vzz_1e21_V_per_m2": 8.21, "asymmetry": 0.92, "isotope": "17O", "quadrupole_coupling_size_MHz": 5.08, "highest_NQR_line_MHz": 1.36}, "O2": {"Vzz_1e21_V_per_m2": 4.45, "asymmetry": 0.61, "isotope": "17O", "quadrupole_coupling_size_MHz": 2.76, "highest_NQR_line_MHz": 0.777}, "O3": {"Vzz_1e21_V_per_m2": 8.8, "asymmetry": 0.2, "isotope": "17O", "quadrupole_coupling_size_MHz": 5.45, "highest_NQR_line_MHz": 1.62}, "O4": {"Vzz_1e21_V_per_m2": 8.03, "asymmetry": 0.35, "isotope": "17O", "quadrupole_coupling_size_MHz": 4.97, "highest_NQR_line_MHz": 1.46}, "O5": {"Vzz_1e21_V_per_m2": 7.98, "asymmetry": 0.36, "isotope": "17O", "quadrupole_coupling_size_MHz": 4.94, "highest_NQR_line_MHz": 1.45}, "O6": {"Vzz_1e21_V_per_m2": 4.35, "asymmetry": 0.08, "isotope": "17O", "quadrupole_coupling_size_MHz": 2.69, "highest_NQR_line_MHz": 0.807}, "O7": {"Vzz_1e21_V_per_m2": 4.29, "asymmetry": 0.28, "isotope": "17O", "quadrupole_coupling_size_MHz": 2.66, "highest_NQR_line_MHz": 0.785}, "O8": {"Vzz_1e21_V_per_m2": 4.82, "asymmetry": 0.2, "isotope": "17O", "quadrupole_coupling_size_MHz": 2.98, "highest_NQR_line_MHz": 0.888}, "O9": {"Vzz_1e21_V_per_m2": 4.62, "asymmetry": 0.18, "isotope": "17O", "quadrupole_coupling_size_MHz": 2.86, "highest_NQR_line_MHz": 0.852}}}, "structure": {"cell": {"a": 7.027, "b": 7.033, "c": 7.971, "alpha": 102.44, "beta": 95.27, "gamma": 90.71}, "sites": [["Na", "2i", 0.1579, 0.2444, 0.4459], ["Ca", "2i", 0.3572, 0.9049, 0.1441], ["Ca", "2i", 0.3588, 0.4159, 0.1528], ["H", "2i", 0.032, 0.1354, 0.1639], ["Si", "2i", 0.1536, 0.5466, 0.784], ["Si", "2i", 0.1637, 0.0989, 0.7797], ["Si", "2i", 0.3552, 0.7645, 0.5486], ["O", "2i", 0.0405, 0.9946, 0.1858], ["O", "2i", 0.0431, 0.3464, 0.1808], ["O", "2i", 0.1137, 0.3085, 0.7346], ["O", "2i", 0.2256, 0.5895, 0.6022], ["O", "2i", 0.2263, 0.9644, 0.5986], ["O", "2i", 0.3224, 0.6038, 0.9388], ["O", "2i", 0.3267, 0.1125, 0.936], ["O", "2i", 0.3746, 0.7132, 0.3458], ["O", "2i", 0.4461, 0.2028, 0.3296]], "relaxed_in": "r²SCAN", "starting_structure": "a measured one from the Crystallography Open Database"}, "ground_state": {"method": "r²SCAN", "program": "dft", "energy_above_hull_meV_per_atom": 0, "magnetic_order": "none"}, "notes_on_the_results": {"notes": ["Where the asymmetry is near 1, Vzz's sign and axis say little."]}, "run_times": {"this_property": ["r²SCAN single point with electric field gradients (32 atoms, 120 k-points): 19 s on 16 vCPUs (AMD EPYC)."]}}